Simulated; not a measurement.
{"series": "Hf0.5Zr0.5O2 with n Ba on cation sites and n anion vacancies, in a cell of 32 formula units, as a (001) film at 0% strain", "what_changes": "the number n", "about": "These values are gathered from the members' own records, and the series may have further members that aren't given here. A pair of members is compared in the methods that have both. The methods disagree on it if two put it in opposite orders, each by more than any stated margin, and it's otherwise too close to tell if one is within that margin. Signs are counted likewise. A percentage is null where the mean size is within the margin. Agreement between methods doesn't show that they're right.", "quantities": [{"quantity": "the monoclinic (P2₁/c) phase's energy over that of the polar phase in the film's named orientation, in meV per formula unit", "methods_and_checks": ["DFT, from structures that the learned potential PET-MAD proposed. Each semilocal functional has its own relaxations, and any other method is a single point on those of r²SCAN+rVV10. A film is a bulk cell, strained from its own composition's stress-free polar phase. This phase takes its lowest orientation on that plane in r²SCAN+rVV10, while the polar one that it's set against isn't turned. The other methods mostly keep that orientation, which needn't be their lowest. The nearest checks against measurements follow, for r²SCAN+rVV10. The tetragonal phase's energy over the monoclinic's at 0 K, against the heats of that change in hot HfO2 and ZrO2: 28% too high on 2 values (mark 30%); the change is 98% off. This missed our marks. Whether the dopants with which one lab found a high remanent polarisation (Y, La, Sr, Ba, Nd, Sm and Er) favour polar over monoclinic HfO2, at 6.25%, more than those with a low one (Al, Ga, In, Mg, Co and Ni): 42 of 42 pairs go the right way. This met our marks. The order within either group wasn't tested. Which way HfO2's phases move with more Y, Sr, Ba, Mg or Ce, against experiment: 5 of 6 go the right way. This met our marks. The wrong one is Mg's."], "members": [{"member": "n = 0 (Hf16Zr16O64)", "r²SCAN+rVV10": -34.3, "r²SCAN": -48.2, "PBEsol": -50.7, "LDA": -39.8, "HSE06": -55.8}, {"member": "n = 1 (Zr16Hf15BaO63)", "r²SCAN+rVV10": -19.4, "r²SCAN": -32.2, "PBEsol": -34.3, "LDA": -23.5, "HSE06": -39.4}, {"member": "n = 2 (Hf15Zr15Ba2O62)", "r²SCAN": -21.9, "PBEsol": -24.0, "LDA": -13.7, "HSE06": -28.4}]}, {"quantity": "the tetragonal (P4₂/nmc) phase's energy over that of the polar phase in the film's named orientation, in meV per formula unit", "methods_and_checks": ["DFT, from structures that the learned potential PET-MAD proposed. Each semilocal functional has its own relaxations, and any other method is a single point on those of r²SCAN+rVV10. A film is a bulk cell, strained from its own composition's stress-free polar phase. This phase takes its lowest orientation on that plane in r²SCAN+rVV10, while the polar one that it's set against isn't turned. The other methods mostly keep that orientation, which needn't be their lowest. The nearest checks against measurements follow, for r²SCAN+rVV10. The tetragonal phase's energy over the monoclinic's at 0 K, against the heats of that change in hot HfO2 and ZrO2: 28% too high on 2 values (mark 30%); the change is 98% off. This missed our marks. Whether the dopants with which one lab found a high remanent polarisation (Y, La, Sr, Ba, Nd, Sm and Er) favour polar over monoclinic HfO2, at 6.25%, more than those with a low one (Al, Ga, In, Mg, Co and Ni): 42 of 42 pairs go the right way. This met our marks. The order within either group wasn't tested. Which way HfO2's phases move with more Y, Sr, Ba, Mg or Ce, against experiment: 5 of 6 go the right way. This met our marks. The wrong one is Mg's."], "members": [{"member": "n = 0 (Hf16Zr16O64)", "r²SCAN+rVV10": 58.8, "r²SCAN": 60.0, "PBEsol": 56.3, "LDA": 49.5, "HSE06": 58.5}, {"member": "n = 1 (Zr16Hf15BaO63)", "note": "Its own record lists a doubt. The cell that is listed as tetragonal is so only on average. It has distorted with the cell's own period, and only 41% of the Hf and Zr that could have eight bonds keep them. An undistorted tetragonal phase would lie higher.", "r²SCAN": 59.0, "PBEsol": 52.9, "LDA": 48.2, "HSE06": 55.0}, {"member": "n = 2 (Hf15Zr15Ba2O62)", "note": "Its own record lists a doubt. The cell that is listed as tetragonal is so only on average. It has distorted with the cell's own period, and only 36% of the Hf and Zr that could have eight bonds keep them. An undistorted tetragonal phase would lie higher.", "r²SCAN": 13.9, "PBEsol": 8.4, "LDA": 4.1, "HSE06": 8.9}]}, {"quantity": "the best-oriented polar phase's energy over that of the polar phase in the film's named orientation, in meV per formula unit", "methods_and_checks": ["DFT, from structures that the learned potential PET-MAD proposed. Each semilocal functional has its own relaxations, and any other method is a single point on those of r²SCAN+rVV10. A film is a bulk cell, strained from its own composition's stress-free polar phase. This phase takes its lowest orientation on that plane in r²SCAN+rVV10, while the polar one that it's set against isn't turned. The other methods mostly keep that orientation, which needn't be their lowest. The nearest checks against measurements follow, for r²SCAN+rVV10. The tetragonal phase's energy over the monoclinic's at 0 K, against the heats of that change in hot HfO2 and ZrO2: 28% too high on 2 values (mark 30%); the change is 98% off. This missed our marks. Whether the dopants with which one lab found a high remanent polarisation (Y, La, Sr, Ba, Nd, Sm and Er) favour polar over monoclinic HfO2, at 6.25%, more than those with a low one (Al, Ga, In, Mg, Co and Ni): 42 of 42 pairs go the right way. This met our marks. The order within either group wasn't tested. Which way HfO2's phases move with more Y, Sr, Ba, Mg or Ce, against experiment: 5 of 6 go the right way. This met our marks. The wrong one is Mg's."], "members": [{"member": "n = 0 (Hf16Zr16O64)", "r²SCAN+rVV10": 0.0, "r²SCAN": 0.0, "PBEsol": 0.0, "LDA": 0.0, "HSE06": 0.0}, {"member": "n = 1 (Zr16Hf15BaO63)", "r²SCAN+rVV10": 0.0, "r²SCAN": 0.0, "PBEsol": 0.0, "LDA": 0.0, "HSE06": 0.0}, {"member": "n = 2 (Hf15Zr15Ba2O62)", "r²SCAN+rVV10": 0.0, "r²SCAN": 0.0, "PBEsol": 0.0, "LDA": 0.0, "HSE06": 0.0}], "agreement": {"margin": 2.0, "all methods": {"on_each_member's_sign": {"agree": 0, "disagree": 0, "too_close_to_tell": 3}, "on_each_pair's_order": {"agree": 0, "disagree": 0, "too_close_to_tell": 3}}, "r²SCAN against r²SCAN+rVV10": {"on_each_member's_sign": {"agree": 0, "disagree": 0, "too_close_to_tell": 3}, "on_each_pair's_order": {"agree": 0, "disagree": 0, "too_close_to_tell": 3}, "mean_difference": 0.0, "mean_absolute_difference_as_percent_of_the_mean_size": null, "mean_absolute_difference_in_changes_between_members_as_percent_of_their_mean_size": null}, "PBEsol against r²SCAN+rVV10": {"on_each_member's_sign": {"agree": 0, "disagree": 0, "too_close_to_tell": 3}, "on_each_pair's_order": {"agree": 0, "disagree": 0, "too_close_to_tell": 3}, "mean_difference": 0.0, "mean_absolute_difference_as_percent_of_the_mean_size": null, "mean_absolute_difference_in_changes_between_members_as_percent_of_their_mean_size": null}, "LDA against r²SCAN+rVV10": {"on_each_member's_sign": {"agree": 0, "disagree": 0, "too_close_to_tell": 3}, "on_each_pair's_order": {"agree": 0, "disagree": 0, "too_close_to_tell": 3}, "mean_difference": 0.0, "mean_absolute_difference_as_percent_of_the_mean_size": null, "mean_absolute_difference_in_changes_between_members_as_percent_of_their_mean_size": null}, "HSE06 against r²SCAN+rVV10": {"on_each_member's_sign": {"agree": 0, "disagree": 0, "too_close_to_tell": 3}, "on_each_pair's_order": {"agree": 0, "disagree": 0, "too_close_to_tell": 3}, "mean_difference": 0.0, "mean_absolute_difference_as_percent_of_the_mean_size": null, "mean_absolute_difference_in_changes_between_members_as_percent_of_their_mean_size": null}}}, {"quantity": "the polar phase's gap, in eV", "methods_and_checks": ["DFT, from structures that the learned potential PET-MAD proposed. Each semilocal functional has its own relaxations, and any other method is a single point on those of r²SCAN+rVV10. A film is a bulk cell, strained from its own composition's stress-free polar phase. The gap counts a defect's level. The nearest checks against measurements follow. The HSE06 gap, against a film of Hf0.5Zr0.5O2: 6% too high on 1 value (mark 10%). This met our marks."], "members": [{"member": "n = 0 (Hf16Zr16O64)", "r²SCAN+rVV10": 4.58, "r²SCAN": 4.58, "PBEsol": 4.03, "LDA": 4.06, "HSE06": 5.72}, {"member": "n = 1 (Zr16Hf15BaO63)", "r²SCAN+rVV10": 4.32, "r²SCAN": 4.33, "PBEsol": 3.79, "LDA": 3.8, "HSE06": 5.41}, {"member": "n = 2 (Hf15Zr15Ba2O62)", "r²SCAN+rVV10": 4.25, "r²SCAN": 4.27, "PBEsol": 3.72, "LDA": 3.71, "HSE06": 5.32}], "agreement": {"margin": 0.03, "all methods": {"on_each_member's_sign": {"agree": 3, "disagree": 0}, "on_each_pair's_order": {"agree": 3, "disagree": 0}}, "r²SCAN against r²SCAN+rVV10": {"on_each_member's_sign": {"agree": 3, "disagree": 0}, "on_each_pair's_order": {"agree": 3, "disagree": 0}, "mean_difference": 0.01, "mean_absolute_difference_as_percent_of_the_mean_size": 0.2, "mean_absolute_difference_in_changes_between_members_as_percent_of_their_mean_size": 6.1}, "PBEsol against r²SCAN+rVV10": {"on_each_member's_sign": {"agree": 3, "disagree": 0}, "on_each_pair's_order": {"agree": 3, "disagree": 0}, "mean_difference": -0.537, "mean_absolute_difference_as_percent_of_the_mean_size": 12.2, "mean_absolute_difference_in_changes_between_members_as_percent_of_their_mean_size": 6.1}, "LDA against r²SCAN+rVV10": {"on_each_member's_sign": {"agree": 3, "disagree": 0}, "on_each_pair's_order": {"agree": 3, "disagree": 0}, "mean_difference": -0.527, "mean_absolute_difference_as_percent_of_the_mean_size": 12.0, "mean_absolute_difference_in_changes_between_members_as_percent_of_their_mean_size": 6.1}, "HSE06 against r²SCAN+rVV10": {"on_each_member's_sign": {"agree": 3, "disagree": 0}, "on_each_pair's_order": {"agree": 3, "disagree": 0}, "mean_difference": 1.1, "mean_absolute_difference_as_percent_of_the_mean_size": 25.1, "mean_absolute_difference_in_changes_between_members_as_percent_of_their_mean_size": 21.2}}}, {"quantity": "the barrier to uniform reversal by the tetragonal structure, in meV per formula unit", "methods_and_checks": ["DFT, from structures that the learned potential PET-MAD proposed. Each semilocal functional has its own relaxations, and any other method is a single point on those of r²SCAN+rVV10. A film is a bulk cell, strained from its own composition's stress-free polar phase. A barrier is its top over the starting state, so it leaves out the larger climb from any lower structure on the way. Barriers have no measured values. The nearest checks against measurements follow, for r²SCAN+rVV10. The steepest slope of a uniform reversal's energy against its polarisation, on the route where it's least, against the coercive fields along c of (111) HfO2 films with Ce, Y or Zr: 7.7 times as large on 5 values (mark 50%). This missed our marks. Films switch by nuclei and moving walls."], "members": [{"member": "n = 0 (Hf16Zr16O64)", "r²SCAN+rVV10": 64.5, "r²SCAN": 63.1, "PBEsol": 61.8, "LDA": 60.5, "HSE06": 61.9}, {"member": "n = 1 (Zr16Hf15BaO63)", "r²SCAN+rVV10": 69.1, "r²SCAN": 65.8, "PBEsol": 64.1, "LDA": 64.1, "HSE06": 61.5}, {"member": "n = 2 (Hf15Zr15Ba2O62)", "note": "No value, as the reversed state relaxed to a structure nearer to the tetragonal phase."}], "agreement": {"margin": 2.0, "all methods": {"on_each_member's_sign": {"agree": 2, "disagree": 0}, "on_each_pair's_order": {"agree": 0, "disagree": 0, "too_close_to_tell": 1}}, "r²SCAN against r²SCAN+rVV10": {"on_each_member's_sign": {"agree": 2, "disagree": 0}, "on_each_pair's_order": {"agree": 1, "disagree": 0}, "mean_difference": -2.35, "mean_absolute_difference_as_percent_of_the_mean_size": 3.5, "mean_absolute_difference_in_changes_between_members_as_percent_of_their_mean_size": 41.3}, "PBEsol against r²SCAN+rVV10": {"on_each_member's_sign": {"agree": 2, "disagree": 0}, "on_each_pair's_order": {"agree": 1, "disagree": 0}, "mean_difference": -3.85, "mean_absolute_difference_as_percent_of_the_mean_size": 5.8, "mean_absolute_difference_in_changes_between_members_as_percent_of_their_mean_size": 50.0}, "LDA against r²SCAN+rVV10": {"on_each_member's_sign": {"agree": 2, "disagree": 0}, "on_each_pair's_order": {"agree": 1, "disagree": 0}, "mean_difference": -4.5, "mean_absolute_difference_as_percent_of_the_mean_size": 6.7, "mean_absolute_difference_in_changes_between_members_as_percent_of_their_mean_size": 21.7}, "HSE06 against r²SCAN+rVV10": {"on_each_member's_sign": {"agree": 2, "disagree": 0}, "on_each_pair's_order": {"agree": 0, "disagree": 0, "too_close_to_tell": 1}, "mean_difference": -5.1, "mean_absolute_difference_as_percent_of_the_mean_size": 7.6, "mean_absolute_difference_in_changes_between_members_as_percent_of_their_mean_size": 108.7}}}, {"quantity": "the barrier to uniform reversal across the cation planes, in meV per formula unit", "methods_and_checks": ["DFT, from structures that the learned potential PET-MAD proposed. Each semilocal functional has its own relaxations, and any other method is a single point on those of r²SCAN+rVV10. A film is a bulk cell, strained from its own composition's stress-free polar phase. A barrier is its top over the starting state, so it leaves out the larger climb from any lower structure on the way. Barriers have no measured values. The nearest checks against measurements follow, for r²SCAN+rVV10. The steepest slope of a uniform reversal's energy against its polarisation, on the route where it's least, against the coercive fields along c of (111) HfO2 films with Ce, Y or Zr: 7.7 times as large on 5 values (mark 50%). This missed our marks. Films switch by nuclei and moving walls."], "members": [{"member": "n = 0 (Hf16Zr16O64)", "r²SCAN+rVV10": 150.5, "r²SCAN": 164.5, "PBEsol": 154.6, "LDA": 150.6, "HSE06": 183.8}, {"member": "n = 1 (Zr16Hf15BaO63)", "r²SCAN+rVV10": 145.6, "r²SCAN": 156.8, "PBEsol": 147.0, "LDA": 144.2, "HSE06": 174.2}, {"member": "n = 2 (Hf15Zr15Ba2O62)", "r²SCAN+rVV10": 128.0, "r²SCAN": 136.6, "PBEsol": 128.0, "LDA": 127.5, "HSE06": 149.2}], "agreement": {"margin": 2.0, "all methods": {"on_each_member's_sign": {"agree": 3, "disagree": 0}, "on_each_pair's_order": {"agree": 3, "disagree": 0}}, "r²SCAN against r²SCAN+rVV10": {"on_each_member's_sign": {"agree": 3, "disagree": 0}, "on_each_pair's_order": {"agree": 3, "disagree": 0}, "mean_difference": 11.3, "mean_absolute_difference_as_percent_of_the_mean_size": 8.0, "mean_absolute_difference_in_changes_between_members_as_percent_of_their_mean_size": 24.0}, "PBEsol against r²SCAN+rVV10": {"on_each_member's_sign": {"agree": 3, "disagree": 0}, "on_each_pair's_order": {"agree": 3, "disagree": 0}, "mean_difference": 1.83, "mean_absolute_difference_as_percent_of_the_mean_size": 1.3, "mean_absolute_difference_in_changes_between_members_as_percent_of_their_mean_size": 18.2}, "LDA against r²SCAN+rVV10": {"on_each_member's_sign": {"agree": 3, "disagree": 0}, "on_each_pair's_order": {"agree": 3, "disagree": 0}, "mean_difference": -0.6, "mean_absolute_difference_as_percent_of_the_mean_size": 0.5, "mean_absolute_difference_in_changes_between_members_as_percent_of_their_mean_size": 6.7}, "HSE06 against r²SCAN+rVV10": {"on_each_member's_sign": {"agree": 3, "disagree": 0}, "on_each_pair's_order": {"agree": 3, "disagree": 0}, "mean_difference": 27.7, "mean_absolute_difference_as_percent_of_the_mean_size": 19.6, "mean_absolute_difference_in_changes_between_members_as_percent_of_their_mean_size": 53.8}}}, {"quantity": "the barrier on the lowest free path found, in meV per formula unit", "methods_and_checks": ["DFT, from structures that the learned potential PET-MAD proposed. Each semilocal functional has its own relaxations, and any other method is a single point on those of r²SCAN+rVV10. A film is a bulk cell, strained from its own composition's stress-free polar phase. A barrier is its top over the starting state, so it leaves out the larger climb from any lower structure on the way. On a free path the rows of atoms needn't reverse in step, so its barrier depends on the cell's size. The main method is r²SCAN+rVV10. The other methods have only the saddle that is highest in the main one. Barriers have no measured values. The nearest checks against measurements follow, for r²SCAN+rVV10. The steepest slope of a uniform reversal's energy against its polarisation, on the route where it's least, against the coercive fields along c of (111) HfO2 films with Ce, Y or Zr: 7.7 times as large on 5 values (mark 50%). This missed our marks. Films switch by nuclei and moving walls."], "members": [{"member": "n = 0 (Hf16Zr16O64)", "r²SCAN+rVV10": 35.5, "r²SCAN": 36.3, "PBEsol": 32.4, "LDA": 34.7, "HSE06": 38.9}, {"member": "n = 1 (Zr16Hf15BaO63)", "note": "Its own record lists a doubt. In PET-MAD the free path passes through a structure 30 meV per formula unit below both polar states. The barrier that is given counts from the start, and the climb out of that structure is larger.", "r²SCAN+rVV10": 29.4, "r²SCAN": 26.0, "PBEsol": 22.4, "LDA": 28.4, "HSE06": 25.7}, {"member": "n = 2 (Hf15Zr15Ba2O62)", "note": "Not every route had a reversed state to search towards.", "r²SCAN+rVV10": 24.1, "r²SCAN": 29.4, "PBEsol": 25.9, "LDA": 23.5, "HSE06": 33.4}], "agreement": {"margin": 2.0, "all methods": {"on_each_member's_sign": {"agree": 3, "disagree": 0}, "on_each_pair's_order": {"agree": 2, "disagree": 1}}, "r²SCAN against r²SCAN+rVV10": {"on_each_member's_sign": {"agree": 3, "disagree": 0}, "on_each_pair's_order": {"agree": 2, "disagree": 1}, "mean_difference": 0.9, "mean_absolute_difference_as_percent_of_the_mean_size": 10.7, "mean_absolute_difference_in_changes_between_members_as_percent_of_their_mean_size": 76.3}, "PBEsol against r²SCAN+rVV10": {"on_each_member's_sign": {"agree": 3, "disagree": 0}, "on_each_pair's_order": {"agree": 2, "disagree": 1}, "mean_difference": -2.77, "mean_absolute_difference_as_percent_of_the_mean_size": 13.4, "mean_absolute_difference_in_changes_between_members_as_percent_of_their_mean_size": 77.2}, "LDA against r²SCAN+rVV10": {"on_each_member's_sign": {"agree": 3, "disagree": 0}, "on_each_pair's_order": {"agree": 3, "disagree": 0}, "mean_difference": -0.8, "mean_absolute_difference_as_percent_of_the_mean_size": 2.7, "mean_absolute_difference_in_changes_between_members_as_percent_of_their_mean_size": 3.5}, "HSE06 against r²SCAN+rVV10": {"on_each_member's_sign": {"agree": 3, "disagree": 0}, "on_each_pair's_order": {"agree": 2, "disagree": 1}, "mean_difference": 3.0, "mean_absolute_difference_as_percent_of_the_mean_size": 18.4, "mean_absolute_difference_in_changes_between_members_as_percent_of_their_mean_size": 114.0}}}, {"quantity": "the polarisation that reverses by the tetragonal structure, in μC/cm²", "methods_and_checks": ["DFT, from structures that the learned potential PET-MAD proposed. Each semilocal functional has its own relaxations, and any other method is a single point on those of r²SCAN+rVV10. A film is a bulk cell, strained from its own composition's stress-free polar phase. The nearest checks against measurements follow, for r²SCAN+rVV10. The polarisation by the tetragonal route, against spontaneous ones inferred from Y-doped HfO2 films: 12% off on 3 values (mark 20%). This met our marks. That polarisation, against √3 times the remanent one of (111) HfO2 films with Ce, Y or Zr: 2.1 times as large on 5 values (mark 20%); the changes are 46% off; 2 of 2 go the right way. This missed our marks. A remanent value counts only the part of a film that is polar and switches."], "members": [{"member": "n = 0 (Hf16Zr16O64)", "r²SCAN+rVV10": 53.8, "r²SCAN": 52.0, "PBEsol": 54.5, "LDA": 56.6}, {"member": "n = 1 (Zr16Hf15BaO63)", "r²SCAN+rVV10": 47.0, "r²SCAN": 45.4, "PBEsol": 47.9, "LDA": 49.5}, {"member": "n = 2 (Hf15Zr15Ba2O62)", "note": "No value, as the reversed state relaxed to a structure nearer to the tetragonal phase."}], "agreement": {"margin": 0.3, "all methods": {"on_each_member's_sign": {"agree": 2, "disagree": 0}, "on_each_pair's_order": {"agree": 1, "disagree": 0}}, "r²SCAN against r²SCAN+rVV10": {"on_each_member's_sign": {"agree": 2, "disagree": 0}, "on_each_pair's_order": {"agree": 1, "disagree": 0}, "mean_difference": -1.7, "mean_absolute_difference_as_percent_of_the_mean_size": 3.4, "mean_absolute_difference_in_changes_between_members_as_percent_of_their_mean_size": 2.9}, "PBEsol against r²SCAN+rVV10": {"on_each_member's_sign": {"agree": 2, "disagree": 0}, "on_each_pair's_order": {"agree": 1, "disagree": 0}, "mean_difference": 0.8, "mean_absolute_difference_as_percent_of_the_mean_size": 1.6, "mean_absolute_difference_in_changes_between_members_as_percent_of_their_mean_size": 2.9}, "LDA against r²SCAN+rVV10": {"on_each_member's_sign": {"agree": 2, "disagree": 0}, "on_each_pair's_order": {"agree": 1, "disagree": 0}, "mean_difference": 2.65, "mean_absolute_difference_as_percent_of_the_mean_size": 5.3, "mean_absolute_difference_in_changes_between_members_as_percent_of_their_mean_size": 4.4}}}, {"quantity": "the polarisation that reverses across the cation planes, in μC/cm²", "methods_and_checks": ["DFT, from structures that the learned potential PET-MAD proposed. Each semilocal functional has its own relaxations, and any other method is a single point on those of r²SCAN+rVV10. A film is a bulk cell, strained from its own composition's stress-free polar phase. The nearest checks against measurements follow, for r²SCAN+rVV10. The polarisation by the tetragonal route, against spontaneous ones inferred from Y-doped HfO2 films: 12% off on 3 values (mark 20%). This met our marks. That polarisation, against √3 times the remanent one of (111) HfO2 films with Ce, Y or Zr: 2.1 times as large on 5 values (mark 20%); the changes are 46% off; 2 of 2 go the right way. This missed our marks. A remanent value counts only the part of a film that is polar and switches."], "members": [{"member": "n = 0 (Hf16Zr16O64)", "r²SCAN+rVV10": 67.3, "r²SCAN": 68.5, "PBEsol": 66.9, "LDA": 66.8}, {"member": "n = 1 (Zr16Hf15BaO63)", "r²SCAN+rVV10": 64.0, "r²SCAN": 65.4, "PBEsol": 64.1, "LDA": 63.8}, {"member": "n = 2 (Hf15Zr15Ba2O62)", "r²SCAN+rVV10": 60.0, "r²SCAN": 61.8, "PBEsol": 60.6, "LDA": 60.0}], "agreement": {"margin": 0.3, "all methods": {"on_each_member's_sign": {"agree": 3, "disagree": 0}, "on_each_pair's_order": {"agree": 3, "disagree": 0}}, "r²SCAN against r²SCAN+rVV10": {"on_each_member's_sign": {"agree": 3, "disagree": 0}, "on_each_pair's_order": {"agree": 3, "disagree": 0}, "mean_difference": 1.47, "mean_absolute_difference_as_percent_of_the_mean_size": 2.3, "mean_absolute_difference_in_changes_between_members_as_percent_of_their_mean_size": 8.2}, "PBEsol against r²SCAN+rVV10": {"on_each_member's_sign": {"agree": 3, "disagree": 0}, "on_each_pair's_order": {"agree": 3, "disagree": 0}, "mean_difference": 0.1, "mean_absolute_difference_as_percent_of_the_mean_size": 0.6, "mean_absolute_difference_in_changes_between_members_as_percent_of_their_mean_size": 13.7}, "LDA against r²SCAN+rVV10": {"on_each_member's_sign": {"agree": 3, "disagree": 0}, "on_each_pair's_order": {"agree": 3, "disagree": 0}, "mean_difference": -0.233, "mean_absolute_difference_as_percent_of_the_mean_size": 0.4, "mean_absolute_difference_in_changes_between_members_as_percent_of_their_mean_size": 6.8}}}]}